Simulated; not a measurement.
{"formula": "RbNTeO3F4", "space_group": "P-1", "property": "spin–orbit splittings at the band edges", "method": {"name": "r²SCAN with spin–orbit coupling", "program": "dft", "known_error": "In our tests on 11 semiconductors with no atom heavier than tellurium, r²SCAN's split-off energies were typically 5% under the measured ones (in Carrier and Wei, arXiv:cond-mat/0403409), while its gaps are usually too narrow, and its spin splittings have had only one test against measurement (Sakano et al., arXiv:1205.3005)."}, "notes": ["The bands, and so the gap, were made self-consistent with spin–orbit coupling, with no atom moved.", "The crystal has an inversion, which with time reversal keeps every level twofold, so no band's spins are split.", "Coordinates of k are in the reciprocal axes of the conventional cell.", "The remaining notes are on the crystal's structure and ground state.", "The gap in r²SCAN is typically 20 to 30% too narrow, by our tests."], "structure": {"cell": {"a": 8.92, "b": 9.091, "c": 9.457, "alpha": 76.5, "beta": 74.16, "gamma": 61.74}, "sites": [["Rb", "2i", 0.091, 0.141, 0.1409], ["Rb", "2i", 0.391, 0.3454, 0.7548], ["N", "2i", 0.1541, 0.5265, 0.149], ["N", "2i", 0.313, 0.0006, 0.5045], ["Te", "2i", 0.1191, 0.6706, 0.4233], ["Te", "2i", 0.3974, 0.8303, 0.812], ["O", "2i", 0.0398, 0.672, 0.1377], ["O", "2i", 0.1835, 0.4202, 0.0723], ["O", "2i", 0.2312, 0.0214, 0.6407], ["O", "2i", 0.2492, 0.1118, 0.4066], ["O", "2i", 0.25, 0.4817, 0.2476], ["O", "2i", 0.4495, 0.8723, 0.4812], ["F", "2i", 0.0982, 0.5035, 0.598], ["F", "2i", 0.1099, 0.7943, 0.5667], ["F", "2i", 0.1663, 0.9364, 0.9141], ["F", "2i", 0.2204, 0.8127, 0.2843], ["F", "2i", 0.3103, 0.6717, 0.8012], ["F", "2i", 0.3535, 0.54, 0.4428], ["F", "2i", 0.4013, 0.0202, 0.8792], ["F", "2i", 0.4404, 0.7108, 0.0025]], "relaxed_in": "r²SCAN", "starting_structure": "a calculated one from the Materials Project"}, "values": {"r²SCAN_gap_without_the_coupling_eV": 4.11, "r²SCAN_gap_with_the_coupling_eV": 4.1, "valence_top_at": "zone-boundary point k = (0.5, 0.5, 0)", "conduction_bottom_at": "near k = (0.37, 0.21, 0.17)", "valence_spin_splitting_meV": 0, "valence_spin_splitting_coefficient_α_eV_Å": 0, "conduction_spin_splitting_meV": 0, "conduction_spin_splitting_coefficient_α_eV_Å": 0}, "ground_state": {"method": "r²SCAN", "program": "dft", "energy_above_hull_meV_per_atom": 0, "magnetic_order": "none"}, "notes_on_the_results": {"notes": ["Without the coupling, neither edge is a threefold level that lies clear of the other bands, so no split-off energy is given.", "The remaining notes are on the crystal's structure and ground state.", "The crystal's relaxation began in space group P1 with 40 atoms in the primitive cell, and ended within 0.03 Å of the higher symmetry of space group P-1."]}, "run_times": {"this_property": ["r²SCAN+SOC single point with band energies (40 atoms, 18 k-points, with a search for the band edges over many further k-points): 64 s on 16 vCPUs (AMD EPYC)."]}}